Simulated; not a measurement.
{"formula": "La2RhSi3", "space_group": "P6/mmm", "property": "orbital make-up of the electronic states", "method": {"name": "r²SCAN, with Löwdin's projections of the states", "program": "our DFT code", "known_error": "In our tests on 61 crystals, our DFT code and VASP agreed within 0.05 eV on a centre and 1 point on a share nine times in ten, but another choice of orbitals often changes a share by 10 to 60% of itself, and typically moves a centre by 0.1 eV, or by 0.3 for an early metal's d and 0.7 for a metal's p."}, "notes": ["Our DFT code projects the states on free atoms' orbitals, made orthogonal by Löwdin's method, and our own script averages over energy, so counts and shares are approximate.", "A shell's centre is the mean energy of the middle 80% of its filled states, over all its element's atoms, and its marks are the means around their 10% and 90% points. Its count includes its share of the bonds, so a formally empty shell has one too.", "Energies are from the Fermi level, and states are counted down to −12 eV, or −17 for La 5d and Si 3p. A shell may have gaps between its marks, so its centre is a mean and needn't be a level. Weight in a distant band can pull a mark far out, and the centre too.", "Densities of states are of both spins, and are converged to about 5%, except beside narrow peaks and in dips. Those at the Fermi level are averaged over about 0.1 eV, so beside a steep edge they take in its tail.", "The rest of the states lies in shells that aren't named, such as most elements' outer s, or in no orbital, as between the atoms. Most metals' empty p shells aren't projected on, so their neighbours' counts and shares take in part of that weight.", "The d shell of La is wide enough to take in part of the neighbours' states, so its weight in the filled states and at the Fermi level can be too high.", "The f shell of La is empty in the free atom, so its count is mixed in from other states, and its weight in the filled states and at the Fermi level depends much on the projection."], "structure": {"cell": {"a": 8.293, "c": 4.37}, "sites": [["La", "1a", 0, 0, 0], ["La", "3f", 0.5, 0, 0], ["Rh", "2d", "1/3", "2/3", 0.5], ["Si", "6m", 0.1667, 0.3334, 0.5]], "relaxed_in": "r²SCAN", "starting_structure": "a calculated one from the Materials Project"}, "values": {"filled_shells": {"La 5d": {"electrons_per_atom": 2.1, "centre_eV": -2.42, "lower_mark_eV": -7.4, "upper_mark_eV": -0.4}, "La 4f": {"electrons_per_atom": 0.2, "centre_eV": -1.72, "lower_mark_eV": -4.9, "upper_mark_eV": -0.3}, "Rh 4d": {"electrons_per_atom": 8.4, "centre_eV": -2.49, "lower_mark_eV": -4.1, "upper_mark_eV": -1.0}, "Si 3p": {"electrons_per_atom": 2.9, "centre_eV": -3.06, "lower_mark_eV": -7.2, "upper_mark_eV": -0.8}}, "states_at_the_fermi_level_per_eV_per_atom": 0.35, "mean_states_per_eV_per_atom_in_ranges_from_the_fermi_level": {"−1.5 to 0 eV": 0.68, "−0.3 to 0 eV": 0.39, "0 to 0.3 eV": 0.45, "0 to 1.5 eV": 0.39}, "shares_at_the_fermi_level_percent": {"La 5d": 44, "Si 3p": 26, "Rh 4d": 15, "La 4f": 5, "the rest": 10}, "states_at_the_fermi_level_per_eV_per_atom_of_its_element": {"La 5d": 0.46, "La 4f": 0.054, "Rh 4d": 0.31, "Si 3p": 0.18}}, "ground_state": {"method": "r²SCAN", "program": "our DFT code", "energy_above_hull_meV_per_atom": 0, "magnetic_order": "none"}, "notes_on_the_results": {"notes": ["Within 1.5 eV of the Fermi level the density of states, per eV and atom and averaged over about 0.1 eV, is highest (1.09) at −1.30 eV. It stays above half of that from −2.28 to −0.48 eV. Within 1.5 eV of the Fermi level it is lowest (0.28) at +0.75 eV.", "The remaining notes are on the crystal's structure and ground state.", "The crystal's relaxation began in space group P6_3/mmc with 24 atoms in the primitive cell, and ended within 0.03 Å of the higher symmetry of space group P6/mmm."]}, "run_times": {"this_property": ["Our DFT code, r²SCAN single point with density of states (12 atoms, 200 k-points, 1,215-point k-mesh for the density of states): 14 s on 16 vCPUs (AMD EPYC)."]}}